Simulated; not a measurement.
{"formula": "Sc3Zr", "space_group": "Pmm2", "property": "orbital make-up of the electronic states", "method": {"name": "r²SCAN, with Löwdin's projections of the states", "program": "our DFT code", "known_error": "In our tests on 61 crystals, our DFT code and VASP agreed within 0.05 eV on a centre and 1 point on a share nine times in ten, but another choice of orbitals often changes a share by 10 to 60% of itself, and typically moves a centre by 0.1 eV, or by 0.3 for an early metal's d and 0.7 for a metal's p."}, "notes": ["Our DFT code projects the states on free atoms' orbitals, made orthogonal by Löwdin's method, and our own script averages over energy, so counts and shares are approximate.", "A shell's centre is the mean energy of the middle 80% of its filled states, over all its element's atoms, and its marks are the means around their 10% and 90% points. Its count includes its share of the bonds, so a formally empty shell has one too.", "Energies are from the Fermi level, and states are counted down to −17 eV. A shell may have gaps between its marks, so its centre is a mean and needn't be a level. Weight in a distant band can pull a mark far out, and the centre too.", "Densities of states are of both spins, and are converged to about 5%, except beside narrow peaks and in dips. Those at the Fermi level are averaged over about 0.1 eV, so beside a steep edge they take in its tail.", "The rest of the states lies in shells that aren't named, such as most elements' outer s, or in no orbital, as between the atoms. Most metals' empty p shells aren't projected on, so their neighbours' counts and shares take in part of that weight.", "The d shell of Sc is wide enough to take in part of the neighbours' states, so its weight in the filled states and at the Fermi level can be too high.", "The remaining notes are on the crystal's structure and ground state.", "r²SCAN can give a metal moments that are too large, or that the real one lacks, and can choose the wrong order."], "structure": {"cell": {"a": 3.277, "b": 5.188, "c": 5.724}, "sites": [["Sc", "1a", 0, 0, 0], ["Sc", "1b", 0, 0.5, 0.3331], ["Sc", "1c", 0.5, 0, 0.509], ["Zr", "1d", 0.5, 0.5, 0.8383]], "relaxed_in": "r²SCAN", "starting_structure": "a calculated one from the Alexandria database"}, "values": {"filled_shells": {"Sc 3d": {"electrons_per_atom": 1.8, "centre_eV": -0.93, "lower_mark_eV": -2.1, "upper_mark_eV": -0.2}, "Zr 4d": {"electrons_per_atom": 3.2, "centre_eV": -0.99, "lower_mark_eV": -2.1, "upper_mark_eV": -0.2}}, "states_at_the_fermi_level_per_eV_per_atom": 1.18, "mean_states_per_eV_per_atom_in_ranges_from_the_fermi_level": {"−1.5 to 0 eV": 1.29, "−0.3 to 0 eV": 1.47, "0 to 0.3 eV": 1.06, "0 to 1.5 eV": 1.45}, "shares_at_the_fermi_level_percent": {"Sc 3d": 58, "Zr 4d": 28, "the rest": 15}, "states_at_the_fermi_level_per_eV_per_atom_of_its_element": {"Sc 3d": 0.91, "Zr 4d": 1.3}}, "ground_state": {"method": "r²SCAN", "program": "our DFT code", "energy_above_hull_meV_per_atom": 26, "magnetic_order": "antiferromagnetic"}, "notes_on_the_results": {"notes": ["Within 1.5 eV of the Fermi level the density of states, per eV and atom and averaged over about 0.1 eV, is highest (2.17) at the upper end of that range. Within 1.5 eV of the Fermi level it is lowest (0.86) at +0.60 eV."]}, "run_times": {"this_property": ["Our DFT code, r²SCAN single point with density of states (8 atoms, 275 k-points, 1,620-point k-mesh for the density of states, spin-polarised): 76 s on 16 vCPUs (Intel Xeon)."]}}